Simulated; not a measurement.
{"formula": "Mn5Al", "space_group": "C2/m", "property": "magnetic moments under pressure", "method": {"name": "r²SCAN, from cells of slightly less and more volume with the shape and atoms relaxed, at 0 K", "program": "dft", "known_error": "In our tests of r²SCAN on three strongly magnetic metals, the net moment's fall with pressure was within 12% of the measured one in two of them, but three times too small in YFe₂, and in 29 crystals whose d ln m/d ln V was 1 or more, another meta-GGA found no magnetic order in half, and typically differed by a factor of two in the rest."}, "notes": ["r²SCAN can give V, Cr or Mn moments that are too large, or that the real metal lacks, and may then make it far too soft. In one test, on ten metals in which a third or more of the atoms were of those elements and had at least 1 μB, three bulk moduli were 24 to 43% below the measured ones, and the rest within 18%.", "The remaining notes are on the crystal's structure and ground state.", "r²SCAN can give a metal moments that are too large, or that the real one lacks, and can choose the wrong order.", "r²SCAN's large moments on Mn made several metals' volumes over 5% too large in our tests."], "caution": "The crystal's structure or ground state is in some doubt; see the notes after the results.", "values": {"log_moment_slope_with_log_volume": 0.87, "hydrostatic_bulk_modulus_GPa": 72.1}, "structure": {"cell": {"a": 9.198, "b": 4.334, "c": 5.321, "beta": 125.44}, "sites": [["Mn", "2a", 0, 0, 0], ["Mn", "4i", 0.3364, 0, 0.622], ["Mn", "4i", 0.3296, 0, 0.1172], ["Al", "2c", 0, 0, 0.5]], "relaxed_in": "r²SCAN", "starting_structure": "a calculated one from the Alexandria database"}, "ground_state": {"method": "r²SCAN", "program": "dft", "energy_above_hull_meV_per_atom": 8, "magnetic_order": "antiferromagnetic"}, "notes_on_the_results": {"notes": ["With 2% less and more volume (steps of 0.02 in ln V), and the shape and atoms relaxed, in the same magnetic order, the pressure changes by +1.49 and −1.40 GPa, which is a bulk modulus of 72.1 GPa. Each 1% of volume changes a by 0.35%, b by 0.33% and c by 0.31%, and the angles too.", "The integral of the spin density's size, which is 3.21 μB per atom, changes by −1.79% when squeezed and by +1.70% when stretched, so d ln m/d ln V is 0.87.", "The remaining notes are on the crystal's structure and ground state.", "The crystal's relaxation moved far from the starting structure."]}, "run_times": {"this_property": ["r²SCAN relaxation in a fixed cell, 7 runs (12 atoms, 490 k-points, spin-polarised): from 15 s (3 steps) to 81 s (4 steps) on 16 vCPUs, summing to 3.4 min."]}}